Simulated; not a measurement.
{"formula": "HoN", "space_group": "Fm-3m", "property": "effective masses", "method": {"name": "r²SCAN without spin–orbit coupling or phonons, as the bare bands' conductivity masses, averaged over each edge's carriers at 300 K", "program": "Our DFT code and BoltzTraP2 26.3.1"}, "notes": ["The distance to the next band is the least at one k-point, among the states within 0.1 eV of the edge.", "Real 4f levels, which are left out, can lie within the gap, and then take the place of a band edge.", "The remaining notes are on the crystal's structure and ground state.", "Ho is calculated as trivalent, with its 4f electrons held in the core, so their moment and levels are left out. Its PAW file is pslibrary's, regenerated with an added f projector that was set by agreement with VASP."], "caution": "Some of these results are doubtful; see the notes after them.", "structure": {"cell": {"a": 4.852}, "sites": [["Ho", "4a", 0, 0, 0], ["N", "4b", 0.5, 0.5, 0.5]], "relaxed_in": "r²SCAN", "starting_structure": "a measured one from the Crystallography Open Database"}, "values": {"electron_mass_mₑ": 0.19, "electron_density_of_states_mass_mₑ": 0.56, "effective_density_of_conduction_states_at_300_K_per_cm3": 1.1e+19, "conduction_bottom_at": "X", "distance_to_the_next_conduction_band_eV": "over 5", "hole_mass_mₑ": 0.47, "hole_density_of_states_mass_mₑ": 1.2, "effective_density_of_valence_states_at_300_K_per_cm3": 3.2e+19, "valence_top_at": "Γ", "distance_to_the_next_valence_band_eV": 0.0}, "ground_state": {"method": "r²SCAN", "program": "our DFT code", "energy_above_hull_meV_per_atom": 0, "magnetic_order_without_4f_moments": "none"}, "notes_on_the_results": {"notes": ["Electrons, whose edge lies at X: 0.19 mₑ in all directions. Their density-of-states mass, with all bands and valleys, is 0.56 mₑ. At the edge's own wavevector, the next band lies 7.51 eV higher. Among the states within 0.1 eV of the edge, that vertical distance falls to about 7.27 eV.", "Three bands meet at the valence top.", "The gap of these bands, 0.41 eV, is well under HSE06's, 0.90, so a light band's mass is probably too light.", "The remaining notes are on the crystal's structure and ground state.", "In r²SCAN, a gap as narrow as this crystal's is often half the real one, or less."], "on_the_method": {"known_error": "These bands' gap is far from HSE06's, which our tests don't cover, and a light band's mass can then be off by a factor of two or more."}}, "run_times": {"this_property": ["Our DFT code, r²SCAN single point with band energies, 6 runs (2 atoms, 9×9×9 k-mesh): from 4 s (bands at 95 k-points) to 7 s (bands at 72 k-points) on 4 vCPUs, summing to 32 s.", "BoltzTraP2, band interpolation and Boltzmann transport (2 atoms, 4 bands, 475 irreducible k-points): 66 s on 4 vCPUs (Intel Xeon).", "Together these used 6.5 vCPU-minutes."]}}